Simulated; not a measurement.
{"formula": "Hg3AsS4Cl", "space_group": "P6_3mc", "property": "relaxed structure and ground state", "method": {"name": "B3LYP", "program": "dft", "in_general": "The crystal is relaxed with density functional theory in a plane-wave PAW code, using B3LYP, a hybrid functional that was fitted to molecules, with a fifth of exact exchange, with spin. DFT starts from a learned potential's guess (PET-MAD or PET-OMat) where that lies near the starting structure, and from the starting structure too where the guess goes far. A few collinear magnetic orders are tried wherever a moment survives, and the relaxation keeps the starting symmetry unless such an order lowers it. All this is at 0 K, for perfectly ordered crystals, without zero-point energy, spin–orbit coupling, a Hubbard U or long-range dispersion forces. Here r²SCAN relaxes each crystal first and searches its magnetic orders. B3LYP then relaxes it again on a coarser k-mesh, and its energy is corrected to the usual mesh by the change that r²SCAN shows between the two. In HSE06, where we tested it, that leaves an error of about 2 meV per atom in an insulator, and up to 20 in a metal. Where both functionals give a crystal no moments and a gap of over 0.15 eV, and r²SCAN shows that the coarser mesh displaces its structure, that is corrected in the same way."}, "values": {"volume_Å3_per_atom": 29.98, "density_g_per_cm3": 5.17, "formation_energy_eV_per_atom": -0.223, "band_gap_eV": 2.81, "least_direct_gap_eV": 2.98, "magnetic_order": "none"}, "structure": {"cell": {"a": 7.631, "c": 10.701}, "sites": [["Hg", "6c", 0.4988, 0.5012, 0], ["As", "2a", 0, 0, 0.0024], ["S", "2b", "1/3", "2/3", 0.1121], ["S", "6c", 0.1497, 0.8503, 0.3929], ["Cl", "2b", "1/3", "2/3", 0.6755]], "relaxed_in": "B3LYP", "starting_structure": "a measured one from the Crystallography Open Database", "before_relaxation": {"space_group": "P6_3mc", "cell": {"a": 7.431, "c": 9.003}, "sites": [["Hg", "6c", 0.4959, 0.5041, 0], ["As", "2a", 0, 0, 0.0227], ["S", "2b", "1/3", "2/3", 0.1387], ["S", "6c", 0.1486, 0.8514, 0.3859], ["Cl", "2b", "1/3", "2/3", 0.7193]]}}, "measured": ["Measured at an unlisted temperature: a = 7.431 Å and c = 9.003 Å (Inorganic Chemistry, 2000; COD 4321633). The relaxed volume is 25.3% larger. In the measured cell, the relaxed fractional coordinates put the farthest atom 0.33 Å from its measured place. One Hg atom's 3 nearest S in the measured crystal lie at a mean of 2.49 Å, and in the relaxed one the same atoms lie at a mean of 2.56 Å. Either the calculation or the measurement may be at fault, since published coordinates are often much less sure than the cell."], "notes_on_the_results": {"notes": ["Relaxed Hg₃AsS₄Cl: space group P6_3mc, 18 atoms in the primitive cell, 29.98 Å³ per atom, 5.17 g/cm³", "Neighbours: Hg has 3 S (1 at 2.49 and 2 at 2.60 Å) and 1 Cl at 2.91 Å [HgS₃Cl, with angles of 89, 108, 111 and 123°]. As has 3 S at 2.30 Å [AsS₃ trigonal pyramid]. S1 has 3 Hg at 2.49 Å. S2 has 1 As at 2.30 Å and 2 Hg at 2.60 Å. Cl has 3 Hg at 2.91 Å. The shortest Hg–Hg distance is 3.79 Å.", "The strongest bonds, judged by their lengths, form layers, and the shortest contact between those is S–S at 3.86 Å.", "Formation energy: −0.223 eV per atom, from solid Hg (space group R-3m), grey As (space group R-3m), orthorhombic S₈ (space group Fddd) and Cl₂ molecules.", "Magnetism: no moments.", "r²SCAN had relaxed the crystal to 25.14 Å³ per atom.", "Band gap (B3LYP): 2.81 eV, indirect, from K to Γ. The least direct gap is 2.98 eV, at Γ. On this structure r²SCAN's gap is 1.88 eV, and its least direct gap is 2.06 eV."]}, "run_times": {"this_calculation": ["The learned potential PET-MAD, first guess at the structure, which DFT may not use (18 atoms): 10 s on 4 vCPUs (AMD EPYC).", "r²SCAN single point, 3 runs (18 atoms): from 13 s (18 k-points) to 19 s (100 k-points) on 4 vCPUs (AMD EPYC), summing to 50 s.", "r²SCAN relaxation (18 atoms, 3×3×3 k-mesh, 6 steps): 17 s on 4 vCPUs (AMD EPYC).", "r²SCAN relaxation (18 atoms, 100 k-points, 2 steps): 10 s on 16 vCPUs (AMD EPYC).", "B3LYP relaxation, 2 runs (18 atoms, 18 k-points): 50 s (2 steps) and 1.9 min (9 steps) on 16 vCPUs (AMD EPYC).", "r²SCAN single point with band energies (18 atoms, 3×3×3 k-mesh, bands at 22 k-points): 10 s on 16 vCPUs (AMD EPYC).", "r²SCAN single point with band energies (18 atoms, 3×3×3 k-mesh, bands at 6 k-points): 21 s on 4 vCPUs (AMD EPYC).", "B3LYP single point (18 atoms, 3×3×3 k-mesh): 36 s on 16 vCPUs (AMD EPYC).", "Together these used 65 vCPU-minutes."]}}